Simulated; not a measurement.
{"formula": "Hf4Ni4Si7", "space_group": "I4/mmm", "property": "relaxed structure and formation energy", "method": {"name": "r²SCAN", "program": "dft", "known_error": "On alloys and other crystals with few anions or none in our tests, it missed measured formation enthalpies by 0.05 eV per atom and volumes by 1.5% on average. Its competing phases and elements may have used one too. Put on one zero, their energies agreed within 0.13 meV per atom in nine of ten, but about one magnetic run in fifty ended in another state."}, "notes": ["A learned potential took the relaxation's first steps, and DFT finished it. No distortion of lower symmetry was looked for, except any that an order of spins or orbitals brings, so the crystal may be unstable against one.", "The values with spin–orbit coupling rest on a further run, with no atom moved. All the others leave it out.", "The hull is built from a list of measured and predicted phases of these elements, in the same method. Most of those were relaxed by a learned potential and then loosely by DFT, which in a few left the potential's cell as it was.", "In our tests the cohesive energies of 22 transition metals missed by 0.4 eV per atom on average, and a compound carries its elements' errors in proportion.", "The states at the Fermi level are averaged over about 0.1 eV.", "A label such as Hf1 counts that element's sites, in the structure's order.", "The formation energy is relative to hcp Hf, ferromagnetic fcc Ni and diamond Si.", "Our list of phases has no other structure of this formula, so none was compared."], "structure": {"cell": {"a": 12.81, "c": 5.072}, "sites": [["Hf", "8h", 0.3631, 0.3631, 0], ["Hf", "8i", 0.1949, 0, 0], ["Ni", "16k", 0.1471, 0.6471, 0.25], ["Si", "4e", 0, 0, 0.2499], ["Si", "8h", 0.2092, 0.2092, 0], ["Si", "8i", 0.4087, 0, 0], ["Si", "8j", 0.2024, 0.5, 0]], "relaxed_in": "r²SCAN", "before_relaxation": {"source": "a calculated one from the Materials Project", "space_group": "I4/mmm", "cell": {"a": 12.86, "c": 5.108}, "sites": [["Hf", "8h", 0.3636, 0.3636, 0], ["Hf", "8i", 0.1951, 0, 0], ["Ni", "16k", 0.1471, 0.6471, 0.25], ["Si", "4e", 0, 0, 0.2496], ["Si", "8h", 0.2087, 0.2087, 0], ["Si", "8i", 0.4086, 0, 0], ["Si", "8j", 0.2039, 0.5, 0]]}}, "values": {"formation_energy_eV_per_atom": -0.747, "energy_above_hull_meV_per_atom": 11, "cohesive_energy_eV_per_atom": 5.86, "band_gap_eV": 0.0, "states_at_fermi_level_per_eV_per_atom": 0.4, "unenhanced_sommerfeld_coefficient_mJ_per_K2_per_mol_of_atoms": 0.95, "density_g_per_cm3": 9.14, "volume_Å3_per_atom": 13.87, "magnetic_order": "none", "formation_energy_with_spin_orbit_eV_per_atom": -0.747, "band_gap_with_spin_orbit_eV": 0.0, "states_at_fermi_level_with_spin_orbit_per_eV_per_atom": 0.4, "dimensions_of_bonding": 3, "is_polar": false, "nearest_neighbours_Å": {"Si–Si": 2.34, "Ni–Si": 2.37, "Hf–Si": 2.69}, "neighbours": {"Hf1 and Hf2": "7 Si at 2.69 to 2.86 Å, 4 Ni at 3.04 to 3.05 Å and 6 Hf at 3.17 to 3.53 Å", "Ni": "6 Si (2 at 2.37 and 4 at 2.38 Å), 2 Ni at 2.54 Å and 4 Hf (2 at 3.04 and 2 at 3.05 Å) [distorted icosahedron]", "Si1": "2 Si at 2.53 and 2.54 Å and 8 Hf (4 at 2.79 and 4 at 2.80 Å)", "Si2": "4 Ni at 2.37 Å and 5 Hf (2 at 2.69, 1 at 2.79 and 2 at 2.85 Å)", "Si3": "5 Si (1 at 2.34, 2 at 2.84 and 2 at 2.91 Å), 4 Ni at 2.38 Å and 1 Hf at 2.74 Å", "Si4": "4 Ni at 2.38 Å, 4 Hf (2 at 2.70 and 2 at 2.86 Å) and 4 Si (2 at 2.84 and 2 at 2.91 Å) [distorted icosahedron]"}, "lowest_mixture_of_other_formulas": [{"formula": "Hf2Ni3Si4", "space_group": "Cmce", "share_of_atoms": 0.8, "formation_energy_eV_per_atom": -0.758, "structure_is_from": "the Materials Project"}, {"formula": "HfSi", "space_group": "Pnma", "share_of_atoms": 0.178, "formation_energy_eV_per_atom": -0.857, "structure_is_from": "the Materials Project"}, {"formula": "Si", "share_of_atoms": 0.022}], "energy_above_that_mixture_meV_per_atom": 11}, "notes_on_the_results": {"notes": ["The relaxed crystal is itself among the listed phases, one from the Materials Project, and the Materials Project or the COD lists a sample in its space group.", "No lower state came from starting with parallel or opposed spins."]}, "run_times": {"relaxation_and_ground_state": ["The learned potential PET-OMat, first guess at the structure, which DFT may not use (30 atoms): 15 s on 4 vCPUs (AMD EPYC).", "r²SCAN single point, 3 runs (30 atoms): from 30 s (81 k-points, light settings) to 44 s (24 k-points, spin-polarised) on 4 vCPUs (AMD EPYC), summing to 1.8 min.", "r²SCAN single point, 10 runs: from 18 s (30 atoms, 81 k-points, spin-polarised, light settings) to 64 s (60 atoms, 40 k-points, spin-polarised, light settings) on 16 vCPUs (AMD EPYC), summing to 5.2 min.", "r²SCAN relaxation (30 atoms, 80 k-points, 5 steps): 24 s on 16 vCPUs (AMD EPYC).", "r²SCAN single point with band energies (30 atoms, 160 k-points, bands at 82 k-points): 60 s on 16 vCPUs (AMD EPYC).", "r²SCAN single point with density of states (30 atoms, 81 k-points, 648-point k-mesh for the density of states): 32 s on 16 vCPUs (AMD EPYC).", "r²SCAN+SOC single point with density of states (30 atoms, 81 k-points, 648-point k-mesh for the density of states): 1.8 min on 16 vCPUs (AMD EPYC).", "Together these used 2.5 vCPU-hours."]}}